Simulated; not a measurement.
{"formula": "RbCrI3", "space_group": "C2/c", "property": "Bader charges", "method": {"name": "r²SCAN+U+rVV10 (U = 1 eV on Cr), with Bader's analysis of the density", "program": "our DFT code", "known_error": "In our tests on over 100 crystals, our DFT code's and VASP's mean charges of an element differed by 0.01 e in the median, and by about 0.3 e at most, in perchlorates, where our DFT code's match a calculation with all the electrons."}, "notes": ["A Bader charge is not an oxidation state: in a salt it's usually smaller, and in an alloy it also counts how the atoms share the space.", "Our own script averages the atoms' charges, and gives any maximum of the density on a bond between two like atoms of a non-metal or metalloid to those atoms.", "The values leave out spin–orbit coupling.", "The remaining notes are on the crystal's structure and ground state.", "A real form can lie above another if it is made at high pressure or temperature. DFT can also misrank two forms, as r²SCAN puts rutile above anatase, and hcp Co above bcc.", "In our tests on five chlorides and bromides, the gap in r²SCAN with a U was up to 1.5 eV too narrow.", "r²SCAN+U+rVV10 can choose the wrong magnetic order, or give one to a crystal that really has none."], "values": {"mean_charges_e": {"Rb": 0.85, "Cr": 1.12, "I": -0.66}, "mean_basin_volumes_Å3": {"Rb": 31.1, "Cr": 13.7, "I": 48.4}}, "structure": {"cell": {"a": 13.615, "b": 7.961, "c": 14.181, "beta": 96.84}, "sites": [["Rb", "8f", 0.1607, 0.4783, 0.3681], ["Cr", "4a", 0, 0, 0], ["Cr", "4e", 0, 0.9689, 0.25], ["I", "8f", 0.0832, 0.2173, 0.1439], ["I", "8f", 0.088, 0.2726, 0.6474], ["I", "8f", 0.1713, 0.0138, 0.9144]], "relaxed_in": "r²SCAN+U+rVV10 (U = 1 eV on Cr)", "starting_structure": "a measured one from the Crystallography Open Database"}, "ground_state": {"method": "r²SCAN+U+rVV10", "program": "our DFT code", "energy_above_hull_meV_per_atom": 16, "magnetic_order": "ferrimagnetic"}, "notes_on_the_results": {"notes": ["The remaining notes are on the crystal's structure and ground state.", "The crystal's relaxation began in space group C2 with 20 atoms in the primitive cell, and ended within 0.03 Å of the higher symmetry of space group C2/c.", "The crystal lies 16 meV per atom above another structure of this formula, one from our own calculations in space group P2_1/c.", "Its opposed Cr moments are equal, as in an antiferromagnet, and it counts as ferrimagnetic only because no symmetry relates their sites."]}, "run_times": {"this_property": ["Our DFT code, r²SCAN+U+rVV10 single point with Bader charges (20 atoms, 72 k-points, spin-polarised): 2.9 min on 16 vCPUs (AMD EPYC)."]}}